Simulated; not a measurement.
{"formula": "VPd2Pt5", "space_group": "Pbam", "property": "Bader charges", "method": {"name": "r²SCAN, with Bader's analysis of the density", "program": "our DFT code", "known_error": "In our tests on over 100 crystals, our DFT code's and VASP's mean charges of an element differed by 0.01 e in the median, and by about 0.3 e at most, in perchlorates, where our DFT code's match a calculation with all the electrons."}, "notes": ["Sites are numbered by element in the order of the structure's list, and are given only where an element's atoms differ by 0.05 e or more.", "A Bader charge is not an oxidation state: in a salt it's usually smaller, and in an alloy it also counts how the atoms share the space.", "Our own script averages the atoms' charges, and gives any maximum of the density on a bond between two like atoms of a non-metal or metalloid to those atoms.", "Electrons between the atoms, as in an electride, count as an atom's unless the density has a maximum there.", "The values leave out spin–orbit coupling.", "The remaining notes are on the crystal's structure and ground state.", "r²SCAN can give a metal moments that are too large, or that the real one lacks, and can choose the wrong order."], "structure": {"cell": {"a": 5.518, "b": 11.072, "c": 3.902}, "sites": [["V", "2a", 0, 0, 0], ["Pd", "4h", 0.2467, 0.1232, 0.5], ["Pt", "2c", 0, 0.5, 0], ["Pt", "4g", 0.0038, 0.7577, 0], ["Pt", "4h", 0.2465, 0.8803, 0.5]], "relaxed_in": "r²SCAN", "starting_structure": "a calculated one from the Alexandria database"}, "values": {"mean_charges_e": {"V": 1.43, "Pd": 0.0, "Pt": -0.29}, "charges_of_unlike_sites_e": {"Pt1": -0.31, "Pt2": -0.24, "Pt3": -0.32}, "mean_basin_volumes_Å3": {"V": 9.2, "Pd": 14.0, "Pt": 16.4}}, "ground_state": {"method": "r²SCAN", "program": "our DFT code", "energy_above_hull_meV_per_atom": 33, "magnetic_order": "ferromagnetic"}, "run_times": {"this_property": ["Our DFT code, r²SCAN single point with Bader charges (16 atoms, 448 k-points, spin-polarised): 1.9 min on 16 vCPUs (AMD EPYC)."]}}